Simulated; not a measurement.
{"formula": "Pd8Pt2Al", "space_group": "C2/m", "property": "relaxed structure and formation energy", "method": {"name": "r²SCAN", "program": "dft", "known_error": "On alloys and other crystals with few anions or none in our tests, it missed measured formation enthalpies by 0.05 eV per atom and volumes by 1.5% on average. Its competing phases and elements may have used any of our builds. Put on one zero, their energies agreed within 0.13 meV per atom in nine of ten, but about one magnetic run in fifty ended in another state."}, "notes": ["A learned potential took the relaxation's first steps, and DFT finished it. No distortion of lower symmetry was looked for, except any that an order of spins or orbitals brings, so the crystal may be unstable against one.", "The values with spin–orbit coupling rest on a further run, with no atom moved. All the others leave it out.", "The hull is built from a list of measured and predicted phases of these elements, in the same method. Most of those were relaxed by a learned potential and then loosely by DFT, which in a few left the potential's cell as it was.", "In our tests the cohesive energies of 22 transition metals missed by 0.4 eV per atom on average, and a compound carries its elements' errors in proportion.", "The states at the Fermi level are averaged over about 0.1 eV.", "A label such as Pd1 counts that element's sites, in the structure's order.", "The formation energy is relative to fcc Pd (ferromagnetic in r²SCAN, unlike the real metal; the moments lower that metal by about 10 meV per Pd atom), fcc Pt and fcc Al.", "Our list of phases has no other structure of this formula, so none was compared."], "values": {"formation_energy_eV_per_atom": -0.262, "energy_above_hull_meV_per_atom": 8, "cohesive_energy_eV_per_atom": 4.6, "band_gap_eV": 0.0, "states_at_fermi_level_per_eV_per_atom": 1.24, "unenhanced_sommerfeld_coefficient_mJ_per_K2_per_mol_of_atoms": 2.91, "density_g_per_cm3": 12.95, "volume_Å3_per_atom": 14.79, "magnetic_order": "none", "formation_energy_with_spin_orbit_eV_per_atom": -0.264, "band_gap_with_spin_orbit_eV": 0.0, "states_at_fermi_level_with_spin_orbit_per_eV_per_atom": 1.15, "dimensions_of_bonding": 3, "is_polar": false, "nearest_neighbours_Å": {"Pd–Al": 2.68, "Pd–Pd": 2.68, "Pt–Pt": 2.75}, "neighbours": {"Pd1": "1 Al at 2.68 Å, 8 Pd (4 at 2.73, 1 at 2.77 and 3 at 2.81 Å) and 3 Pt at 2.77 Å [cuboctahedron]", "Pd2": "1 Al at 2.73 Å, 8 Pd at 2.73 to 2.81 Å and 3 Pt (2 at 2.76 and 1 at 2.79 Å) [cuboctahedron]", "Pd3": "7 Pd at 2.68 to 2.80 Å, 2 Al at 2.73 Å and 3 Pt (1 at 2.77 and 2 at 2.82 Å) [cuboctahedron]", "Pd4": "9 Pd at 2.68 to 2.81 Å, 2 Al at 2.73 Å and 1 Pt at 2.76 Å [cuboctahedron]", "Pt": "2 Pt at 2.75 Å and 10 Pd at 2.76 to 2.82 Å [cuboctahedron]", "Al": "12 Pd (2 at 2.68 and 10 at 2.73 Å) [cuboctahedron]"}, "shortest_distances_of_other_pairs_Å": {"Al–Al": 3.91, "Pt–Al": 3.94}, "lowest_mixture_of_other_formulas": [{"formula": "Pd5Al", "space_group": "Pnma", "share_of_atoms": 0.455, "formation_energy_eV_per_atom": -0.463, "structure_is_from": "the Materials Project"}, {"formula": "Pd3Pt", "space_group": "Cmmm", "share_of_atoms": 0.424, "formation_energy_eV_per_atom": -0.026, "structure_is_by_analogy": true}, {"formula": "Pd2Pt5Al", "space_group": "I4/mmm", "share_of_atoms": 0.121, "formation_energy_eV_per_atom": -0.395, "structure_is_by_analogy": true}], "energy_above_that_mixture_meV_per_atom": 8}, "structure": {"cell": {"a": 14.044, "b": 3.911, "c": 6.133, "beta": 104.99}, "sites": [["Pd", "4i", 0.089, 0, 0.4431], ["Pd", "4i", 0.1798, 0, 0.9081], ["Pd", "4i", 0.3665, 0, 0.8256], ["Pd", "4i", 0.4558, 0, 0.269], ["Pt", "4i", 0.2753, 0, 0.368], ["Al", "2a", 0, 0, 0]], "relaxed_in": "r²SCAN", "before_relaxation": {"source": "a calculated one from the Alexandria database", "space_group": "C2/m", "cell": {"a": 14.165, "b": 3.954, "c": 6.19, "beta": 105.11}, "sites": [["Pd", "4i", 0.0893, 0, 0.4434], ["Pd", "4i", 0.1797, 0, 0.9085], ["Pd", "4i", 0.3663, 0, 0.8249], ["Pd", "4i", 0.4558, 0, 0.2688], ["Pt", "4i", 0.2752, 0, 0.3677], ["Al", "2a", 0, 0, 0]]}}, "notes_on_the_results": {"notes": ["The relaxed crystal is itself among the listed phases, one from Alexandria.", "No lower state came from starting with parallel or opposed spins."]}, "run_times": {"relaxation_and_ground_state": ["The learned potential PET-MAD, first guess at the structure, which DFT may not use (11 atoms): 10 s on 4 vCPUs (AMD EPYC).", "r²SCAN single point, 4 runs (11 atoms): from 8 s (200 k-points, light settings) to 23 s (72 k-points, spin-polarised) on 4 vCPUs (AMD EPYC), summing to 69 s.", "r²SCAN single point, 18 runs: from 10 s (11 atoms, 200 k-points, spin-polarised, light settings) to 29 s (22 atoms, 120 k-points, spin-polarised, light settings) on 16 vCPUs (AMD EPYC), summing to 4.7 min.", "r²SCAN relaxation, 2 runs (11 atoms, 5 steps): 14 s (240 k-points) and 25 s (600 k-points) on 16 vCPUs (AMD EPYC).", "r²SCAN single point with band energies (11 atoms, 336 k-points, bands at 372 k-points): 18 s on 16 vCPUs (AMD EPYC).", "r²SCAN single point with density of states (11 atoms, 135 k-points, 1,080-point k-mesh for the density of states): 15 s on 16 vCPUs (AMD EPYC).", "r²SCAN+SOC single point with density of states (11 atoms, 135 k-points, 1,080-point k-mesh for the density of states): 62 s on 16 vCPUs (AMD EPYC).", "Together these used 1.9 vCPU-hours."]}}